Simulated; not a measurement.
{"formula": "Hg2Tl6Sb", "space_group": "P-62m", "property": "electric field gradients and quadrupole couplings", "method": {"name": "r²SCAN", "program": "dft", "known_error": "These runs use's own PAW data, which differ from the ground state's."}, "notes": ["The gradients are for atoms at rest. Vzz is the tensor's principal value of largest size. A coupling is the size of eQVzz/h, for the isotope's tabulated quadrupole moment Q (Stone, IAEA, INDC(NDS)-0833, 2021). A site's number counts its element's sites in the structure's order.", "Spin–orbit coupling is left out, which can move the gradients at and beside Hg, Tl and Sb. In our tests it moved some heavy elements' by next to nothing, and Bi's in Bi₂Se₃ by over half."], "caution": "Some of these results are doubtful; see the notes after them.", "structure": {"cell": {"a": 8.507, "c": 4.404}, "sites": [["Hg", "2c", "1/3", "2/3", 0], ["Tl", "3f", 0.266, 0, 0], ["Tl", "3g", 0.6005, 0, 0.5], ["Sb", "1b", 0, 0, 0.5]], "relaxed_in": "r²SCAN", "starting_structure": "a calculated one from the Alexandria database"}, "values": {"sites": {"Hg": {"Vzz_1e21_V_per_m2": 7.26, "asymmetry": 0.0, "Vzz_axis": "along c", "isotope": "201Hg", "quadrupole_coupling_size_MHz": 68.0, "highest_NQR_line_MHz": 34.0}, "Tl1": {"Vzz_1e21_V_per_m2": -5.41, "asymmetry": 0.04}, "Tl2": {"Vzz_1e21_V_per_m2": -0.99, "asymmetry": 0.95}, "Sb": {"Vzz_1e21_V_per_m2": -4.93, "asymmetry": 0.0, "isotope": "121Sb", "quadrupole_coupling_size_MHz": 64.8, "highest_NQR_line_MHz": 19.4}}}, "ground_state": {"method": "r²SCAN", "program": "dft", "energy_above_hull_meV_per_atom": 9, "magnetic_order": "none"}, "notes_on_the_results": {"notes": ["At Tl1, Tl2 and Sb, a coarser mesh of k-points may change the gradient by up to a quarter, or by 0.04 × 10²¹ V/m² where it is small.", "We haven't compared a gradient at Hg, Tl1 and Tl2 with measurement, so the known error doesn't cover it.", "Where the asymmetry is near 1, Vzz's sign and axis say little."]}, "run_times": {"this_property": ["r²SCAN single point with electric field gradients (9 atoms, 1,900 k-points): 42 s on 4 vCPUs (Intel Xeon).", "r²SCAN single point with electric field gradients on a coarser k-mesh as a check (9 atoms, 960 k-points): 81 s on 4 vCPUs (Intel Xeon).", "Together these used 8.2 vCPU-minutes."]}}